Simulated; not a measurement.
{"formula": "Y2TeSe2", "space_group": "Immm", "property": "point defect", "of": {"defect": "N on Te's site"}, "method": {"name": "HSE06 supercell at one k-point, with the atoms held where r²SCAN+rVV10 left them after a search in PBEsol, and corrected for its size", "program": "VASP 6.6.1, with our DFT code for the band gap and the permittivities, and pydefect 0.10.1 for the correction", "known_error": "Only two deep acceptors' levels were checked, which were 0.06 and 0.13 eV deeper than measured; it binds localised holes less deeply than our study in r²SCAN, by up to 2 eV in the widest gaps."}, "notes": ["Charges from +1 to −1 were calculated, in a supercell of 50 atoms whose images lie 12.0 Å apart. There, at one mean-value k-point, away from Γ, VASP relaxed nine defect structures with PBEsol, and then, with r²SCAN+rVV10, the best at each charge that the defect held. A relaxation stops, often at its first step in the second functional, once it is predicted to gain under 4 meV more in the first or 8 meV in the second, and that gain is counted. One that runs out of steps may have up to 50 meV left. The size correction (after Kumagai and Oba) uses a static permittivity of 11.9 to 16.4 by axis.", "Only the nearest neighbours are listed, so longer bonds may be left out.", "The remaining notes are on the crystal's structure and ground state.", "The gap in r²SCAN+rVV10 is typically 20 to 30% too narrow, by our tests.", "With spin–orbit coupling a gap in r²SCAN+rVV10 is usually too narrow, so it needn't be nearer the real one than the gap without."], "caution": "Some of these results are doubtful; see the notes after them.", "structure": {"cell": {"a": 4.225, "b": 5.631, "c": 13.301}, "sites": [["Y", "4i", 0, 0, 0.1658], ["Te", "2b", 0, 0.5, 0.5], ["Se", "4j", 0.5, 0, 0.3096]], "relaxed_in": "r²SCAN+rVV10", "starting_structure": "a calculated one, made by putting other elements into a structure from the Materials Project or the Crystallography Open Database and relaxing it with the learned potential PET-OMat"}, "values": {"host_band_gap_eV": 2.14, "stable_charges": [0, -1], "further_charges_may_be_stable": true, "transition_levels": [{"charges": "0/-1", "above_valence_band_eV": null, "below_conduction_band_eV": null}]}, "ground_state": {"method": "r²SCAN+rVV10", "program": "our DFT code", "energy_above_hull_meV_per_atom": 14, "magnetic_order": "none"}, "notes_on_the_results": {"notes": ["VASP then ran HSE06 on three of the defect's structures and on the perfect cell, with the atoms held. Those are the states that were stable in r²SCAN or might become so, and the hybrid hasn't tested any other charge. The valence-band top is the perfect cell's highest level, moved by r²SCAN's step from its k-point to the true top, and the gap of 2.1 eV is HSE06's by our DFT code. These values leave out spin–orbit coupling, which narrows the ground state's gap by 0.15 eV.", "As the Fermi level rises through the gap, the defect's charge goes from 0 to −1. (0/−1) isn't settled: at a charge of 0, the study in r²SCAN, with self-interaction taken out, traps its hole, and the hybrid binds it less than that study does, and by under 0.6 eV if at all, on a structure from that study. It isn't known whether the defect can turn positive.", "Counting from the valence-band top, the study from r²SCAN+rVV10's energies, in the same gap, has (0/−1) at 0.31 eV. That study's energy at a charge of 0 isn't plain r²SCAN's, whose self-interaction tends to spread a carrier. The trapped hole's energy is taken from its orbital, as calculated in the same structure without that carrier.", "At a charge of −1, it has 3 Y at 2.22 Å, where Te had 4 Y at 3.05 Å (of which 1 Y is now 3.95 Å away), and lies 0.6 Å off the site, and 2 Y atoms have moved 0.9 Å towards the defect's site.", "With self-interaction taken out, the study in r²SCAN traps a hole 0.31 eV from the valence-band top, at a charge of 0. Methods can differ by half an eV or more on such a carrier, even on one structure.", "These further numbers aren't settled. A state at a charge of 0 isn't counted, since a carrier is bound less than in r²SCAN with its self-interaction taken out. If it is counted, then by HSE06's own states, at 0 and −1, (0/−1) lies 0.08 eV above the valence-band top.", "No starting structure put a second hole into the first one's distortion, so a state with two may lie lower than any here, which would deepen its level or add one."]}, "run_times": {"this_property": ["Our DFT code, r²SCAN single point, 2 runs (5 atoms): 6 s (64 k-points) and 6 s (240 k-points) on 4 vCPUs.", "Our DFT code, r²SCAN single point with band energies, 2 runs (5 atoms, 64 k-points): 5 s (bands at 9 k-points) and 10 s (bands at 78 k-points) on 4 vCPUs.", "Our DFT code, HSE06 single point with band energies (5 atoms, 72 k-points, bands at 5 k-points): 83 s on 16 vCPUs (Intel Xeon).", "Our DFT code, r²SCAN single point with band energies (5 atoms, 135 k-points, bands at 4 k-points): 10 s on 4 vCPUs (Intel Xeon).", "Our DFT code, r²SCAN DFPT Γ-point phonons, permittivity and Born charges with their ground state (5 atoms, 96 k-points, further k-points of its own for the field's response): 27 s on 16 vCPUs (Intel Xeon).", "pydefect, finite-size charge corrections, 17 runs: 1 to 3 s each on 4 vCPUs (AMD EPYC), summing to 36 s.", "Its runs, timed or not, include those on the perfect crystal, and the semilocal search for the defect's structures."]}}